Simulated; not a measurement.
{"film": "amorphous In–Ga–Zn oxide (In:Ga:Zn = 1:1:2)", "defect": "one H in an oxygen vacancy", "method": "Plane-wave PAW DFT in VASP 6.6.1, with the potentials In_d, Ga_d_GW, Zn, O and H, at 450 eV, in a periodic amorphous cell of about 72 metal atoms, made self-consistent at the one k-point (¼, ¼, ¼). Each run begins with a rough one in PBEsol, which in a charged cell gives a BRMIX warning, as it starts from neutral atoms. Every run is a single point at a structure that r²SCAN relaxed in our DFT code, in a cell that a learned potential had quenched. A defect's structure is a minimum from a search about one site. It needn't be the lowest there, nor its charge the stable one. The cell has one defect for about 100 O, and a uniform background cancels any charge. Its O are matched to the perfect film's by the least movement, which also names any vacant site, and a distance from the defect is from the nearest of that site and its H. r²SCAN and LAK are meta-GGAs, and HSE06 is a screened hybrid. A shift is a core electron's binding energy, as XPS sees it, less its element's mean in the perfect cell. An initial-state shift has no hole, and is that of the depth of r²SCAN's 1s level, for the metals too. A shift with the hole comes from the cost in total energy of taking an electron from one atom's O 1s, In 3d, Ga 2p or Zn 2p shell and out of the cell, while the valence electrons relax, without spin, and the atoms and the other core electrons are held. That cost less the 1s level's depth is set against its mean over eight O, or two atoms of that metal, drawn at random from the perfect cell, and the difference is added to the initial-state shift. A defect's cell is aligned with the perfect one on the levels of the half of the atoms that lie furthest from the defect. The atoms described are any hydroxyl's O, the nearest metal to any H on metal and, where electrons are trapped, the nearby metal or pair of metals whose spheres gain most s electrons in r²SCAN. Beside an H, those must also match the metals that hold the electrons in our DFT code. If that leaves no O or no metal, the most changed one is added, which is that within 4 Å whose 1s level the defect moves most, up or down. In, Ga and Zn count as bonded to O within 2.65, 2.35 and 2.5 Å, and to H within 2.45, 2.2 and 2.25, and H to O within 1.3.", "film's_making": "The film is modelled by 8 cubic, periodic and stoichiometric cells of 162 atoms, with no surface and no hydrogen of their own. A learned potential cooled each from a melt, at 30 K/ps from 1,900 to 700 K, at no pressure. Most compositions were cooled more slowly, but those like this one then tend to crystallise. r²SCAN relaxed the cells to zero pressure, though a cube keeps a shear stress of about 1 GPa, and aged them: it put a vacancy (neutral, and +2) or a proton at each O, or a hydride beside each metal atom, relaxed, undid that and relaxed again, and kept any form that was over 0.04 eV lower with no O–O or metal–metal bond. A wider search can still find lower ones. A sputtered or ALD film isn't made so, and its structure may differ.", "known_errors": "An initial-state shift can have the wrong sign beside a defect: in our first 450 or so defects, r²SCAN's hole added 0.4 to 1.0 eV at a hydroxyl, and took 0.3 to 1.0 eV from a metal with trapped electrons, 0.2 ± 0.1 from a hydride's metal and 0.1 ± 0.2 from an O beside a vacancy. Beside a charged defect that was alone, with no free carriers, the shifts would be roughly 0.2 eV higher for each positive charge and lower for each negative one, which can be 100% of them, and that isn't added. The few drawn atoms leave the zero of the shifts with a hole unsure by about 0.04 eV, or 8% of a shift of 0.5 eV. In five defects' cells, a cutoff of 600 eV or four k-points moved r²SCAN's shifts by at most 0.01 eV, or 2% of their mean size. Between gases, such shifts were within about 5% of those of PySCF with all electrons, though each metal had only two or three gases. No larger cell was tried, and no second code has repeated a film.", "lab_check": "Against hydroxyls' measured O 1s shifts in eight crystalline hydroxides and oxyhydroxides, r²SCAN's were 14% (0.16 eV) off on average, mostly too small, which passes our bar of 25%. LAK's and HSE06's were 12% off. In amorphous InGaZnO₄, ZnGa₂O₄ and ZnAl₂O₄, seven separations of O 1s from a metal's line, less the same in that metal's own oxide, were 92% (0.23 eV) off in r²SCAN, which misses that bar, though the sources themselves scatter by 0.1 to 0.3 eV. The shifts of metal–metal bonds in GaSe and InSe had the right sign and were 33% too small, but are too few for a test. No shift at a vacancy or a hydride was checked.", "series": "XPS shifts: single H atoms in oxygen vacancies in amorphous In–Ga–Zn oxide (In:Ga:Zn = 1:1:2)", "cell": {"name": "cell 5, site 159", "atoms_with_no_defect": "In18 Ga18 Zn36 O90", "side_Å": 12.83, "film's_density_g/cm³": 5.67}, "charge": "−1", "hydrogen_is": "H on metal", "metals_about_the_vacant_site_in_the_perfect_film": "Ga2Zn", "atoms_within_4_Å_of_the_defect_or_described_below,_by_their_numbers_in_this_cell,_xyz_in_Å": "the vacant site: 0.04 3.42 -1.42; H 161: 0.00 0.00 0.00; Zn 45: 0.46 2.54 -2.45; Ga 27: 1.35 0.34 0.61; In 3: 1.42 4.70 -1.20; Zn 63: -0.38 -0.73 -1.91; O 147: -0.81 1.26 -1.64; Zn 68: -2.02 4.31 -1.19; Ga 21: -1.75 1.49 0.00; O 119: -2.32 -0.14 0.56; O 137: -0.22 -2.46 -0.90; O 109: 2.33 -1.19 0.26; O 122: 1.04 0.76 2.42; Ga 29: 1.17 -2.63 0.37; O 149: 0.97 4.84 1.08; O 134: 2.14 1.46 -2.56; O 84: -1.60 5.34 0.40; O 95: 0.26 -2.38 1.98; O 110: 2.58 1.69 0.41; O 80: -1.94 5.48 -2.68; O 136: -2.97 2.68 -0.80; O 158: -1.37 2.36 1.60; O 90: 1.54 5.54 -3.36; O 87: -0.54 2.02 -4.36; Zn 53: -0.66 4.15 1.74; Zn 64: 0.60 -0.96 3.29; O 140: 0.85 -5.98 -1.00; Zn 39: -1.97 1.15 -3.37; O 76: 1.05 -1.03 -3.31; Zn 49: -2.66 -0.44 2.44; O 98: -2.06 -0.78 -2.97; Ga 26: 3.39 1.80 -1.25; Zn 71: -0.08 -6.25 0.63; Ga 35: -1.89 -3.32 -0.86; O 101: 3.09 5.67 -0.27", "about_this_form": ["A wider search in r²SCAN has since found a lower form at this site and charge.", "Its H is bonded as at charge +1, and metals nearby trap the two further electrons. Except in Ga-rich films with no In, such forms nearly always lie over their site's form at +1 in HSE06, even with the Fermi level at the conduction edge."], "atoms": [{"line": "O 1s of atom 80", "is": "the most changed O within 4 Å", "neighbours_(and_how_many_O_each_metal_has)": "Zn at 1.90 Å (3 O), Ga at 1.90 Å (4 O), Zn at 2.02 Å (4 O)", "from_the_defect_Å": 3.12, "in_the_perfect_film": "Ga at 1.85 Å (4 O), Zn at 1.91 Å (4 O), Zn at 1.95 Å (4 O)", "moved_from_there_Å": 0.44, "initial-state_shift_in_r²SCAN_eV": 0.13, "of_which_the_change_from_the_perfect_film_eV": 0.65, "shift_with_the_hole_eV": {"r²SCAN": 0.03, "LAK": 0.02, "HSE06": 0.01}}, {"line": "Ga 2p of atom 27", "is": "the nearest metal to an H on metal", "neighbours": "O at 1.84, 1.85 and 1.88 Å; H at 1.52 Å; nearest metal In at 2.94 Å", "from_the_defect_Å": 1.52, "in_the_perfect_film": "O at 1.80, 1.84, 1.85 and 1.86 Å; nearest metal In at 2.95 Å", "moved_from_there_Å": 0.3, "initial-state_shift_in_r²SCAN_eV": 0.27, "of_which_the_change_from_the_perfect_film_eV": 0.23, "shift_with_the_hole_eV": {"r²SCAN": 0.11, "LAK": 0.1, "HSE06": 0.08}}, {"line": "In 3d of atom 3", "is": "a metal with a share of the trapped electrons", "neighbours": "O at 2.15, 2.24, 2.32 and 2.33 Å; nearest metal Zn at 2.67 Å", "from_the_defect_Å": 1.89, "in_the_perfect_film": "O at 2.02, 2.08, 2.14, 2.22 and 2.26 Å; nearest metal Zn at 2.90 Å", "moved_from_there_Å": 0.26, "s_electrons_gained_in_r²SCAN": 0.12, "initial-state_shift_in_r²SCAN_eV": 0.16, "of_which_the_change_from_the_perfect_film_eV": 0.23, "shift_with_the_hole_eV": {"r²SCAN": -0.41, "LAK": -0.39, "HSE06": -0.47}}, {"line": "Zn 2p of atom 45", "is": "a metal with a share of the trapped electrons", "neighbours": "O at 1.98, 2.00 and 2.22 Å; nearest metal In at 2.67 Å", "from_the_defect_Å": 1.42, "in_the_perfect_film": "O at 1.92, 2.00, 2.00 and 2.09 Å; nearest metal In at 2.98 Å", "moved_from_there_Å": 0.79, "s_electrons_gained_in_r²SCAN": 0.06, "initial-state_shift_in_r²SCAN_eV": 0.78, "of_which_the_change_from_the_perfect_film_eV": 0.76, "shift_with_the_hole_eV": {"r²SCAN": 0.18, "LAK": 0.11, "HSE06": 0.16}}], "other_atoms_within_4_Å": {"columns": "the atom (and its neighbours), its distance from the defect in Å, its initial-state shift in r²SCAN, and the change in that from the perfect film, in eV", "rows": ["Zn 63 (4 O and 1 H, was 4 O) 2.08 0.23 0.19", "O 147 (GaZn3, was Ga2Zn) 2.22 -0.01 -0.15", "Zn 68 (3 O, was 4 O) 2.25 0.81 1.37", "Ga 21 (4 O) 2.30 -0.09 0.17", "O 119 (GaZn2) 2.39 -0.52 0.21", "O 137 (Ga2Zn) 2.63 0.40 -0.16", "O 109 (Ga2Zn) 2.63 0.17 -0.24", "O 122 (InGaZn2) 2.74 0.29 0.07", "Ga 29 (4 O) 2.90 0.16 -0.04", "O 149 (In2Zn2) 3.02 -0.37 -0.07", "O 134 (Ga2Zn) 3.10 0.22 -0.10", "O 84 (Zn4) 3.11 -0.04 0.19", "O 95 (Ga2Zn) 3.11 0.23 -0.04", "O 110 (InGa2) 3.12 0.47 0.01", "O 136 (Ga2Zn) 3.16 0.26 0.22", "O 158 (GaZn3) 3.16 -0.04 -0.33", "O 90 (In2Zn2, was InZn3) 3.24 -0.43 -0.54", "O 87 (GaZn3) 3.30 0.28 -0.41", "Zn 53 (4 O) 3.32 -0.12 -0.03", "Zn 64 (4 O) 3.48 -0.06 0.15", "O 140 (In3Zn) 3.55 -0.32 -0.36", "Zn 39 (4 O, was 3 O) 3.61 -0.04 -0.60", "O 76 (Ga2Zn) 3.62 0.41 -0.12", "Zn 49 (4 O, was 5 O) 3.64 0.05 0.17", "O 98 (Zn4) 3.70 -0.32 -0.34", "Ga 26 (4 O) 3.73 0.11 -0.18", "Zn 71 (4 O) 3.77 -0.05 -0.22", "Ga 35 (4 O) 3.92 0.15 0.01", "O 101 (In3Zn) 3.96 -0.49 -0.29"]}, "initial-state_shifts_in_r²SCAN_of_the_cell's_89_O": {"mean_change_from_the_perfect_film_of_the_19_within_4_Å_eV": -0.09, "greatest_eV": {"here": 0.8, "at_the_same_sites_in_the_perfect_film": 0.72}, "number_over_+0.8_eV": {"here": 1, "at_the_same_sites_in_the_perfect_film": 0}}, "rough_addition_to_the_shifts_beside_the_defect_if_it_were_alone,_with_no_background_or_free_carriers,_as_a_point_charge_in_the_film's_calculated_static_permittivity_eV": -0.23, "mean_seconds_for_one_hole_on_16_vCPUs,_with_the_last_two_starting_from_r²SCAN's_orbitals": {"the start in PBEsol": 268, "r²SCAN": 433, "LAK": 508, "HSE06": 2628}, "run_times": ["r²SCAN ground state, with core levels and field gradients, in VASP, 2 runs (162 atoms): 559 to 744 s each on 16 vCPUs (AMD EPYC).", "single points with a core hole in r²SCAN, then LAK, then HSE06, in VASP, 4 runs (162 atoms): 3,285 to 4,315 s each on 16 vCPUs (AMD EPYC, Intel Xeon).", "LAK ground state, with core levels and field gradients, in VASP (162 atoms): 844 s on 16 vCPUs (Intel Xeon).", "HSE06 ground state, with core levels and field gradients, in VASP (162 atoms): 2,359 s on 16 vCPUs (AMD EPYC)."]}